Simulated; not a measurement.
{"formula": "ScCuAl4", "space_group": "Cmcm", "property": "plasma frequency and Fermi velocity", "method": {"name": "r²SCAN", "program": "The DFT code and BoltzTraP2 26.3.1", "known_error": "In our tests on 28 metals, its plasma frequencies missed the measured ones by 13% in the median and were mostly too high, most of all in the magnets Fe and FeSn, at 1.7 and 2.6 times the measured."}, "notes": ["BoltzTraP2 interpolated the bands from 1224 irreducible k-points. The sums over the Fermi surface are at 300 K, without spin–orbit coupling. The plasma frequency is Drude's, unscreened. All electrons are taken to have one mean free path λ, which isn't calculated. Correlations that make electrons heavier are left out."], "values": {"plasma_frequency_eV": 3.72, "rms_fermi_velocity_1e5_m_per_s": 5.04, "resistivity_times_mean_free_path_1e-16_ohm_m2": 19.7, "lowest_plasma_frequency_eV": 3.33, "highest_plasma_frequency_eV": 4.06, "resistivity_times_mean_free_path_along_best_axis_1e-16_ohm_m2": 17.1, "resistivity_times_mean_free_path_along_worst_axis_1e-16_ohm_m2": 22.7}, "structure": {"cell": {"a": 3.954, "b": 15.028, "c": 6.631}, "sites": [["Sc", "4c", 0, 0.3837, 0.25], ["Cu", "4c", 0, 0.7328, 0.25], ["Al", "4a", 0, 0, 0], ["Al", "4c", 0, 0.5732, 0.25], ["Al", "8f", 0, 0.1821, 0.0528]], "relaxed_in": "r²SCAN", "starting_structure": "a calculated one from the Alexandria database"}, "ground_state": {"method": "r²SCAN", "program": "dft", "energy_above_hull_meV_per_atom": 71, "magnetic_order": "none"}, "notes_on_the_results": {"notes": ["The plasma frequency is 4.06 eV along a, 3.74 along c and 3.33 along b, with a root mean square of 3.72. On their own k-mesh, these sums have 0.34 states per eV and atom at the Fermi level.", "The resistivity times λ is 17.1 × 10⁻¹⁶ Ω m² along a, 20.0 along c and 22.7 along b, with a harmonic mean of 19.7."]}, "run_times": {"this_property": ["r²SCAN single point with band energies, 7 runs (12 atoms, 240 k-points): from 7 s (bands at 80 k-points) to 23 s (bands at 1,224 k-points) on 16 vCPUs (AMD EPYC), summing to 92 s.", "BoltzTraP2, band interpolation and Boltzmann transport, 4 runs (12 atoms, 7 bands): from 5 s (201 irreducible k-points) to 11 s (1,224 irreducible k-points) on 4 vCPUs (AMD EPYC), summing to 29 s.", "Together these used 26 vCPU-minutes."]}}